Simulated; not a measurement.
{"formula": "CoSn(BO3)2", "space_group": "R-3", "property": "lattice thermal conductivity", "of": {"temperature_K": 600}, "method": {"name": "the phonons' Boltzmann equation with three-phonon, four-phonon and isotope scattering but none by spins, and wave-like tunnelling between branches, on forces from r²SCAN+U", "program": "The DFT code, phono3py 4.13 and FourPhonon 1.3, with our own scripts for the force constants", "known_error": "In our test of r²SCAN near 300 K on 44 crystals that are bonded in three dimensions, it lay typically 13% above single crystals' measured values and 50% above polycrystals', and one in ten was off by a factor of 2. None of those was a metal or a magnet, or held hydrogen."}, "notes": ["The crystal is taken as perfectly ordered, and any mixing of its elements on one kind of site, as in a solid solution, would usually lower the conductivity, and greatly if their masses differ widely.", "The conductivity is a mean over directions, for the perfect lattice as it is at 0 K, whether or not that survives to this temperature.", "The force constants were fitted to the forces in 142 randomly displaced supercells, with Born charges found by perturbation theory with PBEsol+U, on the crystal as relaxed in that, with a U of 3.32 eV on Co.", "The forces are those of the ferromagnetic state that was calculated, at 0 K. Heat that the spins carry is left out, and so is their scattering of phonons. That scattering would lower the lattice's part, above all where the spins are disordered. In our test at 300 K, MnF₂, MnO and MnTe, and NiO and Fe₂O₃ with a U, came out at 0.7 to 1.4 times their measured conductivities, but Cr₂O₃ at 3.4 times.", "The strongest bonds set the cubic forces' share, which says little of a loosely held atom.", "The carriers' medians are weighted by the heat that each mode carries, and that of the free path needn't be the product of the other two. These medians follow whichever modes still carry the heat, so more scattering can raise them.", "Branches are counted from the lowest at each wavevector.", "The phonons' mesh has 1,089 wavevectors, and a listed mode's share of the heat is that of all its equivalent wavevectors together. The modes nearest Γ also stand for the longer waves that the mesh misses, so their shares, and those of the lowest frequencies, depend on the mesh.", "Tunnelling between branches is in the conductivity, and is left out of the shares of the heat and of the medians.", "The heat capacity and the diffusivity too are the vibrations' alone.", "Wavevectors q are in the reciprocal axes of the conventional cell.", "The values leave out spin–orbit coupling.", "The remaining notes are on the crystal's structure and ground state.", "In our tests on oxides, the gap in r²SCAN with a U missed measured ones by 0.5 eV on average, and was about as often too wide as too narrow.", "r²SCAN+U can choose the wrong magnetic order, or give one to a crystal that really has none."], "caution": "The crystal's structure or ground state is in some doubt; see the notes after the results.", "structure": {"cell": {"a": 4.735, "c": 14.918}, "sites": [["Co", "3a", 0, 0, 0], ["Sn", "3b", 0, 0, 0.5], ["B", "6c", 0, 0, 0.2482], ["O", "18f", 0.0053, 0.2933, 0.2483]], "relaxed_in": "r²SCAN+U (U = 2.3 eV on Co)", "starting_structure": "a calculated one, made by putting other elements into a structure from the Materials Project or the Crystallography Open Database and relaxing it with the learned potential PET-OMat"}, "values": {"conductivity_W_per_m_K": 7.2, "conductivity_by_axis_W_per_m_K": {"a": 7.8, "b": 7.8, "c": 5.9}, "isotopically_pure_conductivity_W_per_m_K": 7.4, "conductivity_in_100_nm_grains_W_per_m_K": 5.3, "conductivity_by_axis_within_one_100_nm_grain_W_per_m_K": {"a": 5.9, "b": 5.9, "c": 4.0}, "frequency_below_which_heat_is_carried_in_100_nm_grains_cm-1": {"50%": 109, "90%": 278}, "percent_of_heat_by_the_lowest_three_branches_in_100_nm_grains": 79, "lattice_thermal_diffusivity_mm2_per_s": 2.0, "isochoric_heat_capacity_MJ_per_m3_K": 3.62, "heat_carriers": {"median_free_path_nm": 24, "median_speed_km_per_s": 3.7, "median_lifetime_ps": 5.6, "percent_of_heat_capacity_that_carries_half_the_heat": 0.92}, "frequency_below_which_heat_is_carried_cm-1": {"50%": 94, "90%": 233}, "percent_of_heat_by_frequency_cm-1": {"0 to 50": 20, "50 to 100": 33, "100 to 150": 29, "150 to 200": 5, "200 to 250": 4, "250 to 300": 3, "300 to 350": 2, "over 350": 4}, "percent_of_heat_by_branch": {"1": 24, "2": 33, "3": 28, "4": 2, "5": 2, "6": 1, "7 to 30": 11}, "modes_that_carry_the_most_heat": [{"branch": 3, "at": "q = (1/11, 0, 0)", "equivalent_wavevectors": 6, "frequency_cm-1": 61, "speed_km_per_s": 8.1, "lifetime_ps": 13, "percent_of_heat": 5.2}, {"branch": 2, "at": "q = (1/11, 0, 0)", "equivalent_wavevectors": 6, "frequency_cm-1": 34, "speed_km_per_s": 4.7, "lifetime_ps": 35, "percent_of_heat": 4.7}, {"branch": 2, "at": "q = (1/11, 0, 1/3)", "equivalent_wavevectors": 6, "frequency_cm-1": 41, "speed_km_per_s": 3.9, "lifetime_ps": 49, "percent_of_heat": 4.1}, {"branch": 3, "at": "q = (0, 0, 1/3)", "equivalent_wavevectors": 2, "frequency_cm-1": 47, "speed_km_per_s": 6.2, "lifetime_ps": 45, "percent_of_heat": 3.9}, {"branch": 1, "at": "q = (0, 1/11, 1/3)", "equivalent_wavevectors": 6, "frequency_cm-1": 43, "speed_km_per_s": 4.0, "lifetime_ps": 29, "percent_of_heat": 2.5}, {"branch": 3, "at": "q = (0, 1/11, 1/3)", "equivalent_wavevectors": 6, "frequency_cm-1": 71, "speed_km_per_s": 6.8, "lifetime_ps": 9.4, "percent_of_heat": 2.4}, {"branch": 1, "at": "q = (1/11, 0, 1/3)", "equivalent_wavevectors": 6, "frequency_cm-1": 38, "speed_km_per_s": 3.9, "lifetime_ps": 20, "percent_of_heat": 1.6}, {"branch": 3, "at": "q = (1/11, 0, 1/3)", "equivalent_wavevectors": 6, "frequency_cm-1": 77, "speed_km_per_s": 7.3, "lifetime_ps": 5.5, "percent_of_heat": 1.6}], "heat_capacity_weighted_anharmonic_linewidth_percent_of_frequency": 2.0, "cubic_forces_at_classical_thermal_displacements_percent_of_harmonic": 18, "four_phonon_percent_of_heat_carrying_phonons_scattering": 8, "tunnelling_percent_of_conductivity": 5}, "ground_state": {"method": "r²SCAN+U", "program": "dft", "energy_above_hull_meV_per_atom": 0, "magnetic_order": "ferromagnetic", "kind_of_order_is_decided_in_this_method": false}, "notes_on_the_results": {"notes": ["The conductivity would be 8% higher without four-phonon scattering, and 1% higher in the relaxation-time approximation.", "Our own correction for the longest sound waves, which phono3py's mesh samples poorly, gives 12% of the conductivity.", "The grains' walls are taken to scatter every phonon. The conductivity in grains includes 0.39 W/(m K) of tunnelling, which was calculated again with the walls' scattering added to the modes' widths. The values by axis within one grain include tunnelling.", "Tunnelling isn't calculated again for the mean values without four-phonon scattering and with one isotope of each element, but is held at 0.39 W/(m K).", "By the fitted force constants, the lowest optical mode at Γ is 197 cm⁻¹, with 40% of its kinetic energy on Co, 30% on Sn and 29% on O; and the lowest mode of the waves that double the cell, at q = (0, 0, 3/2), is 97 cm⁻¹, moving the atoms mostly perpendicular to c, with 62% of its kinetic energy on Sn and 31% on O. A mode can be low because its atoms are heavy, so these shares needn't show which atom is held most loosely.", "A separate calculation of its harmonic spectrum, by frozen waves, found no imaginary mode at its own wavevectors.", "The remaining notes are on the crystal's structure and ground state.", "The magnetic order is undecided, since the lowest states are too close to rank with confidence."]}, "run_times": {"this_property": ["Drawing of randomly displaced supercells: 2 s on 4 vCPUs (AMD EPYC).", "r²SCAN+U single point, 122 runs (spin-polarised): from 10 s (40 atoms, 12 k-points) to 2.1 min (50 atoms, 9 k-points) on 16 vCPUs, summing to 49 min.", "r²SCAN+U single point, 24 runs (30 atoms, spin-polarised): from 22 s (9 k-points) to 35 s (12 k-points) on 4 vCPUs (AMD EPYC), summing to 11 min.", "PBEsol+U single point, 5 runs (10 atoms, spin-polarised): from 6 s (4×4×4 k-mesh, light settings) to 14 s (432 k-points) on 4 vCPUs (AMD EPYC), summing to 44 s.", "PBEsol+U search for the lowest filling of the orbitals, 2 runs (10 atoms, 25 k-points, spin-polarised, light settings): 3 to 9 s each on 4 vCPUs (AMD EPYC).", "PBEsol+U relaxation (10 atoms, 100 k-points, spin-polarised, 6 steps): 14 s on 4 vCPUs (AMD EPYC).", "PBEsol+U single point with band energies (10 atoms, 432 k-points, bands at 138 k-points, spin-polarised): 9 s on 16 vCPUs (AMD EPYC).", "PBEsol+U single point with band energies (10 atoms, 432 k-points, bands at 32 k-points, spin-polarised): 14 s on 4 vCPUs (AMD EPYC).", "PBEsol+U DFPT permittivity and Born charges with their ground state (10 atoms, 100 k-points, 144-point k-mesh for the field's response in a reduced basis, 600-point k-mesh for the sum of the electric susceptibility, spin-polarised): 81 s on 16 vCPUs (AMD EPYC).", "phono3py and FourPhonon, phonon Boltzmann transport with three-phonon scattering and randomly sampled four-phonon processes, after a fit of force constants to given forces (10 atoms, 1,089 three-phonon q-points): 4.1 min on 16 vCPUs (Intel Xeon).", "Together these used 15 vCPU-hours."]}}